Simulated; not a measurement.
{"material": "amorphous SiO₂/largely crystalline HfO₂ with an oxide layer of 75% Sr and 25% Tc", "family": "dipole layers between amorphous silica and largely crystalline hafnia", "design": {"dopant": "Tc", "codopant": "Sr", "share": 75}, "added_cations_1e14_per_cm2": {"Sr": 5.44, "Tc": 1.81}, "method": "Learned potentials made this structure. NEP89 quenched the two films, and PET-MAD relaxed them, and then, with every mass set to 25 u, melted the middle of the stack at 5000 K, held it at 3200 K for 4.5 ps, cooled it to 1400 K in 9 ps and then to 100 K, and relaxed it. r²SCAN at 500 eV (PAW, Γ point, dipole correction) then relaxed it for up to 12 steps, towards 0.12 eV/Å. Atoms tagged 0 stayed where the potentials put them, and those tagged 2 moved as one body. The undoped stacks' and crystalline oxides' values were calculated beforehand in the DFT code, with the same PAW files. A threshold shift is the vacuum step of a blank, which is the same stack with a layer of HfO₂, less this stack's. In trials with Tc alone, no chain of bonds joined the silica to the hafnia in 8 of 11 cells. The shift of such a cell is that of two separate faces with the oxide between them, and not of a bonded gate stack.", "check_against_measurements": "This method missed its check: for six elements, differences between mean shifts were 0.32 V off, where 0.25 was allowed and predicting no change gives 0.44. That supports a large change's direction, and not its size. The other quantities are unchecked. Measured with Sr alone, in other stacks: the most negative of five caps of unknown dose (Kirsch et al., Applied Physics Letters, 2008), whose shifts were 0.25 to 0.6 V in size (Sivasubramani et al., VLSI Symposium 2007). No measured shift was compared for Tc.", "limits": "There is no silicon channel, gate metal or fixed charge, and the layer was put at the interface by hand. The potentials have no explicit long-range electrostatics. PET-MAD's energies favour large dipoles more than r²SCAN's do, so it probably exaggerates differences between layers. The slab's free faces can set its gap. The melt's height is fixed by an assumed volume for each oxide, which the added thickness mostly repeats.", "note": "This is one small glass. Its step scatters from glass to glass by 0.6 to 1.2 V, depending on the layer, so only the mean of many is a prediction. A state's shares are as the DFT code divides it among the atoms, and another division would give other shares.", "zero_of_the_shifts": "The blank only adds HfO₂ to HfO₂, which should shift nothing, yet its vacuum step lies 0.26 ± 0.05 V from that of the stack with no layer, for an unknown cause. So the zero of these shifts is unsure by about that much, and those from the blank were mostly more negative than the measured ones.", "threshold_shift_of_all_cells_V": {"mean": -0.883, "standard_error": 0.09, "cells": 110, "mean_from_the_stack_with_no_layer": -0.602}, "left_out_of_the_mean_because": "the gap was under 0.2 eV", "r2SCAN": {"vacuum_step_hafnia_less_silica_eV": -2.855, "slab_gap_eV": 0.042, "highest_filled_state_shares": {"O": 0.93, "Si": 0.03, "Hf": 0.0, "Sr": 0.01, "Tc": 0.03}, "lowest_empty_state_shares": {"O": 0.54, "Si": 0.01, "Hf": 0.02, "Sr": 0.01, "Tc": 0.43}, "threshold_shift_V": 2.107, "largest_force_left_eV_per_angstrom": 0.488, "dopants": {"Sr": {"effective_coordination_number": 4.6, "oxygen_bond_angstrom": 2.506, "share_of_its_oxygens_on_Si": 0.48, "share_of_its_oxygens_on_Hf": 0.37}, "Tc": {"effective_coordination_number": 4.04, "oxygen_bond_angstrom": 1.741, "share_of_its_oxygens_on_Si": 0.0, "share_of_its_oxygens_on_Hf": 0.38}}, "Si_O_Si_bridges": 44, "oxygens_on_one_Si": 8, "O_O_bonds": 0}, "structure_from_the_learned_potentials": {"cell_angstrom": [10.5, 10.5, 30.0], "elements": "O Si Si O Si Si O O O O O O O O Si Si O Si O O Si O Si O O O O O O O O O Si Si Si Si O Si O O O O O O O O O Si Si Si O O Si O Si Si Si O O Si O Si O O O O O O O O Si O O O O Hf O Hf Hf O O Hf O O Hf O O O O O O O O O Hf O O O O Hf Hf O Hf Hf Hf O O Hf O Hf O O Hf Hf Hf O Hf O Hf Hf O Hf O O O O O O O O O O O O Hf O O Hf O O Hf Hf O O Sr O O Sr O O O O Tc Sr Sr O O Sr O O O O O Tc Sr", "tags": "001111010100100111101010100001111000001110011111100001000101111000001001212112212111211222221112121212211222212222211212111111122121111222211212111111111111111111111", "positions_angstrom": [[3.792, 8.636, 7.718], [7.759, 6.128, 5.984], [0.468, 2.378, 9.358], [3.322, 7.452, 11.491], [0.718, 8.135, 9.018], [1.343, 0.025, 10.927], [2.529, 9.743, 5.788], [3.848, 5.355, 9.871], [0.84, 8.974, 7.592], [9.805, 7.301, 9.056], [9.82, 1.981, 8.12], [0.315, 0.647, 6.1], [0.829, 9.098, 10.304], [5.934, 2.507, 5.694], [5.158, 8.145, 8.459], [7.384, 3.71, 13.483], [9.588, 6.111, 14.785], [3.106, 1.424, 9.048], [7.025, 5.362, 13.498], [5.305, 6.587, 8.076], [1.008, 4.042, 11.685], [7.894, 6.068, 7.596], [5.797, 5.809, 12.479], [7.062, 10.428, 5.648], [6.562, 3.139, 9.603], [6.581, 5.103, 5.536], [7.075, 1.338, 7.846], [5.059, 8.904, 5.411], [7.426, 7.683, 5.576], [5.151, 8.481, 10.021], [4.406, 9.603, 12.509], [6.191, 0.737, 10.456], [7.355, 4.181, 10.55], [0.003, 4.905, 6.123], [1.467, 10.311, 6.873], [2.9, 5.617, 5.918], [6.392, 8.9, 7.716], [5.436, 4.038, 6.002], [4.419, 5.253, 12.995], [5.898, 7.457, 12.344], [6.68, 8.701, 15.128], [0.161, 3.307, 5.97], [8.515, 2.015, 5.797], [6.283, 5.305, 11.003], [0.107, 3.571, 10.388], [1.946, 7.104, 9.249], [2.139, 2.768, 9.224], [10.016, 4.592, 14.362], [6.154, 1.601, 9.148], [7.073, 1.446, 6.228], [10.377, 5.223, 7.722], [4.625, 1.343, 8.426], [3.629, 8.592, 6.082], [8.54, 4.986, 9.771], [6.535, 8.962, 6.077], [9.963, 1.967, 6.5], [4.356, 5.309, 8.341], [2.13, 3.106, 12.332], [9.2, 5.596, 5.402], [2.685, 6.343, 10.481], [2.89, 0.509, 10.401], [4.703, 8.341, 11.593], [0.324, 1.044, 10.224], [1.372, 5.433, 5.45], [4.016, 4.548, 5.33], [2.956, 5.472, 7.543], [5.168, 4.098, 7.617], [2.117, 0.875, 7.947], [7.855, 3.443, 11.913], [3.246, 7.139, 5.51], [9.157, 5.873, 8.575], [6.15, 2.781, 13.858], [4.296, 7.423, 24.67], [10.42, 6.374, 19.594], [0.798, 10.237, 24.625], [9.344, 4.943, 20.509], [4.224, 9.099, 21.066], [0.798, 3.617, 23.135], [4.298, 8.869, 23.148], [0.906, 9.122, 21.011], [6.05, 5.032, 22.653], [2.687, 5.098, 20.537], [4.485, 6.335, 20.811], [0.636, 1.175, 20.543], [4.297, 3.616, 23.137], [2.535, 6.719, 19.319], [4.006, 7.553, 14.448], [6.05, 10.282, 22.663], [0.797, 4.982, 24.61], [7.795, 10.236, 24.624], [7.8, 4.983, 24.61], [2.548, 5.031, 22.654], [7.78, 6.149, 20.207], [2.706, 9.279, 19.013], [2.551, 0.068, 20.582], [7.795, 2.179, 24.666], [5.548, 9.441, 18.912], [7.795, 7.423, 24.668], [5.917, 3.824, 18.858], [6.047, 6.278, 24.24], [6.155, 10.387, 20.505], [4.296, 2.177, 24.668], [0.798, 8.87, 23.15], [0.156, 9.981, 16.88], [0.796, 2.53, 19.06], [2.548, 2.502, 22.852], [9.548, 7.756, 22.858], [7.798, 8.87, 23.149], [9.546, 10.282, 22.668], [6.167, 5.117, 20.508], [6.047, 7.756, 22.857], [2.547, 10.283, 22.665], [9.547, 6.277, 24.24], [9.546, 1.035, 24.249], [2.547, 6.278, 24.24], [2.02, 10.48, 16.353], [0.893, 7.998, 19.226], [0.798, 2.179, 24.664], [9.378, 10.411, 20.5], [6.047, 1.031, 24.247], [7.774, 0.972, 19.866], [3.697, 10.379, 17.419], [10.287, 1.393, 17.749], [7.541, 4.706, 16.946], [9.769, 9.557, 15.282], [0.757, 8.023, 17.26], [4.945, 1.442, 17.668], [9.546, 2.504, 22.854], [4.302, 10.235, 24.622], [9.881, 9.449, 18.86], [4.298, 4.982, 24.61], [5.602, 6.309, 18.603], [7.794, 9.206, 21.067], [7.723, 3.759, 21.074], [4.311, 7.826, 19.404], [9.548, 5.031, 22.652], [6.046, 2.503, 22.854], [7.796, 3.618, 23.135], [2.548, 7.757, 22.858], [4.244, 3.798, 20.95], [4.23, 2.597, 19.12], [2.547, 1.033, 24.248], [0.867, 4.008, 20.959], [0.798, 7.423, 24.669], [2.336, 9.383, 14.047], [2.564, 1.282, 18.808], [1.254, 10.461, 12.487], [8.588, 7.952, 13.84], [10.428, 4.519, 12.811], [4.448, 10.001, 15.508], [4.194, 8.249, 17.213], [0.708, 4.208, 15.398], [5.073, 8.272, 15.556], [3.019, 4.027, 14.312], [7.91, 2.323, 17.783], [5.78, 6.536, 16.08], [4.441, 1.14, 20.537], [10.241, 5.729, 17.06], [1.617, 5.507, 11.295], [9.689, 3.788, 18.854], [4.627, 4.225, 16.591], [8.683, 3.597, 14.497], [2.536, 3.821, 18.913], [5.906, 5.182, 17.199], [4.908, 1.399, 12.229]]}, "structure_after_r2SCAN": {"cell_angstrom": [10.5, 10.5, 30.0], "elements": "O Si Si O Si Si O O O O O O O O Si Si O Si O O Si O Si O O O O O O O O O Si Si Si Si O Si O O O O O O O O O Si Si Si O O Si O Si Si Si O O Si O Si O O O O O O O O Si O O O O Hf O Hf Hf O O Hf O O Hf O O O O O O O O O Hf O O O O Hf Hf O Hf Hf Hf O O Hf O Hf O O Hf Hf Hf O Hf O Hf Hf O Hf O O O O O O O O O O O O Hf O O Hf O O Hf Hf O O Sr O O Sr O O O O Tc Sr Sr O O Sr O O O O O Tc Sr", "tags": "001111010100100111101010100001111000001110011111100001000101111000001001212112212111211222221112121212211222212222211212111111122121111222211212111111111111111111111", "positions_angstrom": [[3.792, 8.636, 7.718], [7.759, 6.128, 5.984], [0.447, 2.332, 9.355], [3.244, 7.395, 11.516], [0.718, 8.129, 9.012], [1.402, 0.01, 10.919], [2.529, 9.743, 5.788], [3.842, 5.339, 9.874], [0.84, 8.974, 7.592], [9.795, 7.309, 9.075], [9.82, 1.981, 8.12], [0.315, 0.647, 6.1], [0.905, 9.079, 10.308], [5.934, 2.507, 5.694], [5.158, 8.145, 8.459], [7.293, 3.451, 13.393], [9.362, 5.714, 14.863], [3.104, 1.448, 9.02], [6.834, 5.086, 13.503], [5.305, 6.587, 8.076], [1.033, 3.923, 11.643], [7.894, 6.068, 7.596], [5.663, 5.554, 12.42], [7.062, 10.428, 5.648], [6.583, 3.121, 9.556], [6.581, 5.103, 5.536], [7.075, 1.338, 7.846], [5.059, 8.904, 5.411], [7.426, 7.683, 5.576], [5.161, 8.391, 10.06], [4.425, 9.456, 12.558], [6.141, 0.763, 10.468], [7.381, 4.141, 10.502], [0.003, 4.905, 6.123], [1.467, 10.311, 6.873], [2.9, 5.617, 5.918], [6.392, 8.9, 7.716], [5.436, 4.038, 6.002], [4.279, 4.896, 12.778], [5.732, 7.22, 12.459], [6.218, 7.092, 15.708], [0.161, 3.307, 5.97], [8.515, 2.015, 5.797], [6.291, 5.249, 10.957], [0.05, 3.494, 10.412], [1.909, 7.053, 9.25], [2.109, 2.766, 9.231], [9.917, 4.269, 14.374], [6.141, 1.598, 9.128], [7.073, 1.446, 6.228], [10.377, 5.223, 7.722], [4.625, 1.343, 8.426], [3.629, 8.592, 6.082], [8.565, 4.985, 9.782], [6.535, 8.962, 6.077], [9.963, 1.967, 6.5], [4.356, 5.309, 8.341], [2.173, 2.945, 12.196], [9.2, 5.596, 5.402], [2.641, 6.278, 10.464], [2.924, 0.493, 10.347], [4.68, 8.207, 11.61], [0.332, 0.997, 10.241], [1.372, 5.433, 5.45], [4.016, 4.548, 5.33], [2.956, 5.472, 7.543], [5.168, 4.098, 7.617], [2.117, 0.875, 7.947], [7.87, 3.374, 11.846], [3.246, 7.139, 5.51], [9.157, 5.873, 8.575], [6.084, 2.482, 13.714], [3.849, 6.265, 24.844], [9.842, 5.314, 19.679], [0.351, 9.079, 24.799], [8.885, 3.849, 20.655], [3.777, 7.906, 21.239], [0.351, 2.459, 23.309], [3.851, 7.711, 23.322], [0.444, 7.986, 21.179], [5.603, 3.874, 22.828], [2.246, 3.941, 20.726], [4.079, 5.14, 20.921], [0.194, 0.069, 20.729], [3.85, 2.458, 23.312], [2.01, 5.601, 19.6], [3.568, 6.732, 14.463], [5.603, 9.124, 22.838], [0.35, 3.825, 24.784], [7.348, 9.079, 24.799], [7.353, 3.826, 24.784], [2.101, 3.873, 22.828], [7.256, 4.972, 20.257], [2.256, 8.148, 19.188], [2.061, -1.065, 20.768], [7.348, 1.021, 24.84], [5.128, 8.15, 19.074], [7.348, 6.266, 24.843], [5.483, 2.616, 19.043], [5.6, 5.121, 24.414], [5.685, 9.172, 20.657], [3.848, 1.019, 24.842], [0.351, 7.713, 23.325], [-0.282, 8.981, 17.048], [0.351, 1.462, 19.267], [2.101, 1.344, 23.027], [9.101, 6.598, 23.033], [7.35, 7.712, 23.323], [9.099, 9.125, 22.843], [5.73, 3.879, 20.677], [5.6, 6.598, 23.031], [2.1, 9.125, 22.84], [9.1, 5.12, 24.414], [9.099, -0.122, 24.423], [2.1, 5.121, 24.414], [1.641, 9.368, 16.401], [0.393, 6.895, 19.358], [0.35, 1.021, 24.839], [8.908, 9.298, 20.696], [5.6, -0.126, 24.421], [7.288, -0.189, 20.057], [3.176, 9.262, 17.62], [9.894, 0.356, 17.928], [6.828, 3.494, 16.924], [8.973, 8.876, 15.666], [0.236, 6.984, 17.414], [4.544, 0.192, 17.925], [9.099, 1.346, 23.029], [3.854, 9.077, 24.796], [9.451, 8.43, 19.034], [3.851, 3.825, 24.785], [4.982, 5.074, 18.553], [7.354, 8.048, 21.238], [7.301, 2.618, 21.25], [3.818, 6.654, 19.595], [9.101, 3.873, 22.827], [5.598, 1.346, 23.028], [7.349, 2.46, 23.31], [2.101, 6.599, 23.032], [3.797, 2.612, 21.134], [3.792, 1.435, 19.288], [2.1, -0.124, 24.422], [0.398, 2.908, 21.117], [0.35, 6.265, 24.843], [2.341, 8.847, 13.784], [2.097, 0.141, 18.954], [1.504, 10.466, 12.497], [8.038, 7.392, 13.995], [10.608, 4.349, 12.926], [4.26, 8.934, 15.777], [3.58, 7.026, 17.34], [0.481, 3.798, 15.497], [4.53, 7.182, 15.802], [2.703, 3.994, 14.26], [7.442, 1.157, 17.998], [4.708, 5.005, 15.976], [3.971, -0.062, 20.694], [9.479, 4.828, 17.138], [1.594, 5.416, 11.291], [9.201, 2.678, 19.031], [4.006, 2.698, 16.948], [8.599, 3.271, 14.363], [2.101, 2.683, 19.123], [5.181, 3.898, 17.229], [4.58, 1.359, 12.152]]}, "run_times": ["melt and quench of 2 cells with the learned potential PET-MAD, 64 runs (165 atoms): 2,570 to 5,866 s each on 4 vCPUs (AMD EPYC, Intel Xeon).", "r²SCAN relaxation, 127 runs (165 atoms): 171 to 1,228 s each on 16 vCPUs (AMD EPYC, Intel Xeon).", "HSE06 single point, 4 runs (165 atoms): 699 to 2,235 s each on 16 vCPUs (AMD EPYC, Intel Xeon)."]}